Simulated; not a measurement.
{"formula": "K6O(AsO4)Cl", "space_group": "F-43m", "property": "Bader charges", "method": {"name": "r²SCAN, with Bader's analysis of the density", "program": "our DFT code", "known_error": "In our tests on over 100 crystals, our DFT code's and VASP's mean charges of an element differed by 0.01 e in the median, and by about 0.3 e at most, in perchlorates, where our DFT code's match a calculation with all the electrons."}, "notes": ["Sites are numbered by element in the order of the structure's list, and are given only where an element's atoms differ by 0.05 e or more.", "A Bader charge is not an oxidation state: in a salt it's usually smaller, and in an alloy it also counts how the atoms share the space.", "Our own script averages the atoms' charges, and gives any maximum of the density on a bond between two like atoms of a non-metal or metalloid to those atoms.", "The remaining notes are on the crystal's structure and ground state.", "The gap in r²SCAN is typically 20 to 30% too narrow, by our tests."], "structure": {"cell": {"a": 10.681}, "sites": [["K", "24f", 0.2375, 0, 0], ["As", "4c", 0.25, 0.25, 0.25], ["O", "4a", 0, 0, 0], ["O", "16e", 0.3419, 0.3419, 0.3419], ["Cl", "4d", 0.75, 0.75, 0.75]], "relaxed_in": "r²SCAN", "starting_structure": "a calculated one, made by putting other elements into a structure from the Materials Project or the Crystallography Open Database and relaxing it with the learned potential PET-OMat"}, "values": {"mean_charges_e": {"K": 0.83, "As": 2.76, "O": -1.37, "Cl": -0.89}, "charges_of_unlike_sites_e": {"O1": -1.49, "O2": -1.34}, "mean_basin_volumes_Å3": {"K": 22.9, "As": 8.3, "O": 20.3, "Cl": 50.4}}, "ground_state": {"method": "r²SCAN", "program": "our DFT code", "energy_above_hull_meV_per_atom": 46, "magnetic_order": "none"}, "notes_on_the_results": {"notes": ["The basins leave out 2% of the cell, where the density is under 0.001 electrons per bohr³."]}, "run_times": {"this_property": ["Our DFT code, r²SCAN single point with Bader charges (13 atoms, 5×5×5 k-mesh): 17 s on 4 vCPUs (Intel Xeon)."]}}